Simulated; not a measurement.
{"formula": "ZnFeI4", "space_group": "I-4", "property": "refractive index and optical absorption", "method": {"name": "r²SCAN+U+rVV10 by independent particles, moved to HSE06's gap, without excitons, local fields, phonons or spin–orbit coupling", "program": "dft", "known_error": "We have no test on magnets, and in our tests on 54 other crystals with direct gaps over 1.2 eV, it missed the refractive index measured below the gap by 3% on average."}, "notes": ["In a magnet one shift for all transitions is crude, and those within an ion's own shell, which colour many such crystals, are missing. If p, d or f levels of I form a band edge, spin–orbit coupling mixes them, which can brighten a weak or forbidden transition, though not one that parity forbids, and can shrink the spread between polarisations.", "Spin–orbit coupling, which is left out, narrows the band gap by an estimated 0.23 eV, and may move the onsets by as much.", "The onsets share the error of HSE06's gap. In our tests on 44 magnetic insulators of 3d metals, HSE06 missed the measured gap, mostly an edge of absorption, by 0.7 eV on average, and was usually too wide.", "The remaining notes are on the crystal's structure and ground state.", "In our tests on five chlorides and bromides, the gap in r²SCAN with a U was up to 1.5 eV too narrow.", "With spin–orbit coupling a gap in r²SCAN+U+rVV10 is usually too narrow, so it needn't be nearer the real one than the gap without.", "r²SCAN+U+rVV10 can choose the wrong magnetic order, or give one to a crystal that really has none."], "caution": "Some of these results are doubtful; see the notes after them.", "values": {"refractive_index_at_long_wavelengths": 2.06, "electronic_permittivity": 4.26, "refractive_index_at_589_nm": 2.15, "refractive_index_at_589_nm_by_polarisation": {"across c": 2.15, "along c": 2.14}, "birefringence_at_long_wavelengths": 0.009, "birefringence_at_589_nm": 0.006, "abbe_number": 17, "onset_of_direct_absorption_at_1_per_μm_eV": 3.34, "onset_above_band_gap_eV": 0.14, "onset_of_direct_absorption_at_10_per_μm_eV": 3.65, "direct_absorption_at_589_nm_per_μm": 0, "efficiency_of_an_ideal_solar_cell_0.5_μm_thick_by_direct_absorption_percent": 2.1}, "structure": {"cell": {"a": 6.107, "c": 11.84}, "sites": [["Zn", "2a", 0, 0, 0], ["Fe", "2c", 0, 0.5, 0.25], ["I", "8g", 0.2558, 0.2471, 0.1234]], "relaxed_in": "r²SCAN+U+rVV10 (U = 2.5 eV on Fe)", "starting_structure": "a calculated one from the Alexandria database"}, "ground_state": {"method": "r²SCAN+U+rVV10", "program": "dft", "energy_above_hull_meV_per_atom": 23, "magnetic_order": "antiferromagnetic"}, "notes_on_the_results": {"notes": ["Every transition is moved up by 0.73 eV, which makes the least direct gap 3.20 eV, as in HSE06. That is also its band gap, to within 0.02 eV.", "The transition across r²SCAN+U+rVV10's least direct gap is weak: its Kane energy 2|p|²/m is 0.12 eV, as a mean over polarisations (0.00 across c and 0.36 along c). The first transition at that point whose mean Kane energy is 1 eV or more lies 1.18 eV higher.", "Some polarisation reaches 1 per μm at 3.24 eV, and at 3.40 eV all of them do, a spread of 0.16 eV. By axis, it is first reached at 3.39 eV across c and 3.24 eV along c.", "Up to 10 eV, the mean ε₂, smoothed by 0.1 eV, has peaks of 1.6 at 3.9 eV, 3.4 at 5.2 eV and 7.1 at 7.6 eV.", "Sunlight (AM1.5G) offers 1.1 mA/cm² above the band gap of 3.19 eV, of which a film 500 nm thick on a mirror, with no reflection at its front, absorbs 0.8. With only the radiative loss of a perfect absorber with that gap, a film's efficiency would be 2.1%.", "The order of its spins splits polarisations that the given structure makes alike, so the spread of the onsets is unsure, and the birefringence may owe something to that order."]}, "run_times": {"this_property": ["HSE06 single point with band energies (12 atoms, 18 k-points, bands at 7 k-points, spin-polarised): 2.0 min on 16 vCPUs (Intel Xeon).", "r²SCAN+U+rVV10 single point with independent-particle optics (12 atoms, 108 k-points, 181 bands, k·p interpolation between the k-points, spin-polarised): 7.4 min on 16 vCPUs (Intel Xeon).", "r²SCAN+U+rVV10 single point with independent-particle optics (12 atoms, 108 k-points, 1 k-point for the optics, 36 empty bands, spin-polarised): 1.7 min on 16 vCPUs (Intel Xeon).", "Together these used 3.0 vCPU-hours."]}}